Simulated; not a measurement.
{"material": "P6₃/mmc MnAs(10-10) on I4/mmm Pt₂Si(101)", "family": "joints between two conductors", "design": {"substrate": "Pt2Si", "film": "MnAs", "fit": 1}, "method": "One abrupt interface between two stoichiometric slabs in vacuum, at 0 K, with the film strained to the substrate. Indices are on the axes of each space group's standard setting. Each crystal was relaxed beforehand in r²SCAN+rVV10 in VASP. The learned potential PET-MAD ranked its faces and endings, and with D3 chose the arrangement, and but for magnetic metals and some other magnets set the film's thinning and inner displacements and each slab's far face, which DFT holds as they are. r²SCAN+rVV10 in our DFT code (PAW, 480 eV, dipole correction) relaxed up to 6 Å on each side of the interface, and the same atoms of each slab alone, for up to three pairs of endings. The values are those of the pair with the highest work of separation less the cost of its two cuts, which is the potential's less what the bare slabs gain in DFT.", "check_against_measurements": {"summary": "The works were compared with published values for 30 pairs. The 6 pairs of solid elements, whose values rest on estimated surface energies, were 0.27 J/m² off (root mean square), but the 24 of a metal on a carbide, nitride or boride, mostly measured as liquid drops and then raised by 28% (the median by which the solid metals' calculated surface energies exceed their liquids' measured surface tensions), were 1.3 J/m² too high on average, and their differences hardly beat predicting none (1.15 against 1.26 J/m²). The work functions of 41 faces, nearly all of elements, were 0.31 eV off, and 0.11 eV too low on average. Works between other compounds, and the distance, are unchecked. About a fifth of the library was added after this comparison: most of its magnets, ordered alloys and semimetals, every crystal of over 24 atoms, and those with Pr, Nd or a noble gas.", "properties": {"work of separation": {"bar": "missed, with an error in a change of 1.18 J/m², against a bar of 0.45 and 1.44 for predicting no change", "least_change_taken_as_resolved": "1.45 J/m²"}, "contact potential": {"bar": "missed, with an error in a change of 0.41 eV, against a bar of 0.30 and 0.82 for predicting no change", "least_change_taken_as_resolved": "0.45 eV"}}}, "warnings": ["r²SCAN often makes a magnetic metal's moments too large, as it may MnAs's.", "Nothing tests how far the two crystals would react in time, or whether this interface could be grown. Other faces, endings or oxygen contents can give very different values."], "substrate": {"formula": "Pt2Si", "space_group": "I4/mmm", "lattice_lengths_A": [3.938, 3.938, 5.954], "face": "(101)", "cells_in_the_ending": 1, "outer_planes_before_relaxing": "Pt, Si at 0.8 Å, Pt at 1.6 Å", "on_the_relaxed_bare_face": "each element's outermost atom lies at a depth of 0.0 Å for Pt and 0.5 Å for Si", "bare_work_function_eV": 5.04}, "film": {"formula": "MnAs", "space_group": "P6_3/mmc", "lattice_lengths_A": [3.736, 3.736, 5.686], "face": "(10-10)", "cells_in_the_ending": 1, "outer_planes_before_relaxing": "As, Mn₂ at 1.1 Å, As at 2.2 Å", "on_the_relaxed_bare_face": "each element's outermost atom lies at a depth of 0.0 Å for As and 1.2 Å for Mn", "note": "The lattice lengths are the unstrained crystal's, and the bare levels the strained film's.", "bare_work_function_eV": 4.9}, "fit": "2 cells of MnAs(10-10) on 3 of Pt₂Si(101), with [1-213] along [1-3-1], in 42.2 Å² and 68 atoms; the film is strained by +3.9% and −4.5% in the plane and +0.3% along its normal", "values": {"work_of_separation_J_per_m2": 1.48, "shortest_distance_across_A": 2.5, "contact_potential_eV": -0.14}, "standard_errors": {}, "definitions": {"work_of_separation_J_per_m2": "The energy to part the interface into two relaxed slabs, with the film still strained.", "shortest_distance_across_A": "The shortest distance between an atom of the substrate and one of the film.", "contact_potential_eV": "The film's work function less the substrate's, on the bare faces that join."}, "search": ["the learned potential PET-MAD, with D3's dispersion, relaxed 32 placings, and has a work of separation of 2.06 J/m² for this one", "Pt₂Si ends, before relaxing and in one cell of its face, in Pt, Si at 0.8 Å, Pt at 1.6 Å", "MnAs ends, before relaxing and in one cell of its face, in As, Mn₂ at 1.1 Å, As at 2.2 Å", "the potential has no spin, and was given V in place of Mn", "in the search, magnetic MnAs kept its bulk's structure throughout"], "other_endings": [], "bonding": "shortest distance across 2.50 Å (As–Pt, the film's atom first); contacts within 1.17 times their covalent radii and 0.7 Å of both atoms' shortest: As–Pt 4.7 per nm² at 2.50–2.57 Å, As–Si 2.4 per nm² at 2.54 Å, Mn–Pt 9.5 per nm² at 2.68–2.95 Å", "magnetism": ["bulk MnAs is ferromagnetic, with 3.8 µB on Mn and 3.6 µB for each formula unit, which came lowest from 6 collinear starts in VASP's r²SCAN before it was relaxed, by 61 meV for each magnetic atom; longer and non-collinear orders weren't tried, and the real crystal's may differ", "in our DFT code's spheres, which differ from VASP's, its magnetic atoms nearest the interface have 3.5 to 3.8 µB on Mn, against 3.8 µB on Mn at the bare face; inside the slab they have 3.7 µB on Mn", "with spins started as in the bulk, the joined cell has 59.4 µB, and its parts 59.7"], "moments_of_the_structures_atoms_bohr_magnetons": [-0.0, 0.0, 0.0, 0.0, 0.0, 0.0, 0.0, 0.0, 0.0, 0.01, 0.0, 0.05, 0.0, 0.0, 0.0, 0.0, 0.0, 0.0, 0.0, 0.0, 0.0, -0.02, 0.0, 0.05, 0.0, 0.0, 0.0, 0.0, 0.0, 0.0, 0.01, 0.0, -0.02, -0.02, 0.0, 0.02, -0.22, 3.86, 3.86, -0.15, -0.17, 3.69, 3.69, -0.15, -0.16, 3.71, 3.71, -0.17, -0.15, 3.79, 3.52, -0.1, -0.22, 3.86, 3.86, -0.15, -0.17, 3.69, 3.69, -0.16, -0.16, 3.71, 3.71, -0.15, -0.15, 3.52, 3.79, -0.11], "structure": {"cell_A": [[5.907, 3.569, 0.0], [-5.907, 3.569, 0.0], [0.0, 0.0, 38.4]], "symbols": "Pt Si Pt Pt Si Pt Pt Si Pt Pt Si Pt Pt Si Pt Pt Si Pt Pt Si Pt Pt Si Pt Pt Si Pt Pt Si Pt Pt Si Pt Pt Si Pt As Mn Mn As As Mn Mn As As Mn Mn As As Mn Mn As As Mn Mn As As Mn Mn As As Mn Mn As As Mn Mn As", "substrate_atoms": 36, "positions_from_the_learned_potential_A": [[-0.0, 5.16, 6.86], [1.97, 3.95, 7.34], [-3.94, 2.79, 8.3], [1.97, 3.99, 9.88], [-3.94, 2.77, 10.71], [-0.0, 5.12, 11.52], [-3.94, 2.64, 13.16], [-0.0, 4.97, 13.98], [1.99, 3.77, 14.79], [0.0, 4.9, 16.43], [-2.07, 3.72, 17.26], [-3.84, 2.43, 18.21], [1.97, 1.59, 6.86], [-1.97, 3.95, 7.34], [3.94, 2.79, 8.3], [-1.97, 3.99, 9.88], [3.94, 2.77, 10.71], [1.97, 1.55, 11.52], [3.94, 2.64, 13.16], [1.96, 1.42, 13.97], [-1.99, 3.77, 14.79], [1.93, 1.35, 16.4], [0.0, 0.05, 17.2], [3.84, 2.43, 18.21], [-1.97, 1.59, 6.86], [-0.0, 0.38, 7.34], [-0.0, 2.79, 8.3], [-0.0, 0.42, 9.88], [-0.0, 2.77, 10.71], [-1.97, 1.55, 11.52], [-0.0, 2.64, 13.16], [-1.96, 1.42, 13.97], [0.0, 0.16, 14.77], [-1.93, 1.35, 16.4], [2.07, 3.72, 17.26], [-0.0, 2.57, 17.98], [2.96, 2.53, 31.54], [-4.43, 4.32, 30.45], [-1.47, 4.32, 30.45], [0.0, 2.53, 29.37], [-2.95, 4.32, 28.29], [1.48, 2.53, 27.21], [-1.47, 6.1, 27.21], [0.0, 4.32, 26.13], [2.96, 2.53, 25.05], [-4.43, 4.32, 23.96], [-1.47, 4.32, 23.96], [0.0, 2.53, 22.88], [-2.95, 4.32, 21.8], [1.48, 2.53, 20.72], [-1.47, 6.1, 20.72], [0.0, 4.32, 19.64], [-2.95, 2.53, 31.54], [1.48, 4.32, 30.45], [4.43, 4.32, 30.45], [0.0, 6.1, 29.37], [2.96, 4.32, 28.29], [1.48, 6.1, 27.21], [-1.47, 2.53, 27.21], [0.0, 0.75, 26.13], [-2.95, 2.53, 25.05], [1.48, 4.32, 23.96], [4.43, 4.32, 23.96], [0.0, 6.1, 22.88], [2.96, 4.32, 21.8], [1.48, 6.1, 20.72], [-1.47, 2.53, 20.72], [0.0, 0.75, 19.64]], "relaxed_positions_A": [[-0.0, 5.16, 6.86], [1.97, 3.95, 7.34], [-3.94, 2.79, 8.3], [1.97, 3.99, 9.88], [-3.94, 2.77, 10.71], [0.0, 5.12, 11.52], [-3.94, 2.64, 13.16], [-0.0, 4.97, 13.97], [1.99, 3.77, 14.8], [-0.0, 4.9, 16.39], [-2.05, 3.73, 17.29], [-3.89, 2.45, 18.06], [1.97, 1.59, 6.86], [-1.97, 3.95, 7.34], [3.94, 2.79, 8.3], [-1.97, 3.99, 9.88], [3.94, 2.77, 10.71], [1.97, 1.55, 11.52], [3.94, 2.64, 13.16], [1.97, 1.42, 13.97], [-1.99, 3.77, 14.8], [1.91, 1.37, 16.41], [-0.0, 0.07, 17.26], [3.89, 2.45, 18.06], [-1.97, 1.59, 6.86], [-0.0, 0.38, 7.34], [-0.0, 2.79, 8.3], [-0.0, 0.42, 9.88], [-0.0, 2.77, 10.71], [-1.97, 1.55, 11.52], [0.0, 2.64, 13.16], [-1.97, 1.42, 13.97], [-0.0, 0.17, 14.78], [-1.91, 1.37, 16.41], [2.05, 3.73, 17.29], [0.0, 2.62, 18.02], [2.96, 2.56, 31.44], [-4.42, 4.35, 30.36], [-1.47, 4.35, 30.36], [0.01, 2.56, 29.28], [-2.95, 4.35, 28.19], [1.48, 2.56, 27.11], [-1.47, 6.13, 27.11], [0.01, 4.35, 26.03], [2.96, 2.56, 24.95], [-4.43, 4.36, 23.86], [-1.46, 4.34, 23.86], [0.01, 2.57, 22.73], [-2.94, 4.35, 21.7], [1.54, 2.57, 20.54], [-1.52, 6.15, 20.7], [0.01, 4.44, 19.72], [-2.95, 2.56, 31.44], [1.48, 4.35, 30.36], [4.44, 4.35, 30.36], [0.01, 6.13, 29.28], [2.96, 4.35, 28.19], [1.48, 6.13, 27.11], [-1.47, 2.56, 27.11], [0.01, 0.78, 26.03], [-2.95, 2.56, 24.95], [1.48, 4.34, 23.86], [4.44, 4.36, 23.86], [0.01, 6.14, 22.77], [2.95, 4.35, 21.7], [1.54, 6.15, 20.7], [-1.52, 2.57, 20.54], [0.01, 0.7, 19.72]], "largest_force_eV_per_A": 0.04}, "run_times": ["structure search with the learned potential PET-MAD and D3 (68 atoms): 121 s on 16 vCPUs (AMD EPYC).", "r²SCAN+rVV10 relaxation of a slab in our DFT code, 3 runs (32 to 68 atoms): 37 to 953 s each on 16 vCPUs (AMD EPYC).", "r²SCAN+rVV10 single point of a slab in our DFT code, 3 runs (32 to 68 atoms): 68 to 482 s each on 16 vCPUs (AMD EPYC, Intel Xeon)."]}